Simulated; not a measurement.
{"formula": "K3BiF7", "space_group": "Cm", "property": "refractive index and optical absorption", "method": {"name": "r²SCAN by independent particles, moved to HSE06's gap, without excitons, local fields, phonons or spin–orbit coupling", "program": "dft", "known_error": "We have no test on magnets, and in our tests on 54 other crystals with direct gaps over 1.2 eV, it missed the refractive index measured below the gap by 3% on average."}, "notes": ["The onsets share the error of HSE06's gap. We have no test on such magnets, and in our tests on 44 magnetic insulators of 3d metals HSE06 missed the measured gap by 0.7 eV on average.", "The remaining notes are on the crystal's structure and ground state.", "r²SCAN can choose the wrong magnetic order, or give one to a crystal that really has none."], "caution": "Some of these results are doubtful; see the notes after them.", "values": {"refractive_index_at_long_wavelengths": 1.59, "electronic_permittivity": 2.54, "refractive_index_at_589_nm": 1.48, "refractive_index_at_589_nm_by_polarisation": {"along b": 1.47, "at 25° from c": 1.48, "at 13° from a": 1.48}, "birefringence_at_long_wavelengths": 0.078, "birefringence_at_589_nm": 0.01, "abbe_number": null, "onset_of_direct_absorption_at_1_per_μm_eV": 1.51, "onset_above_band_gap_eV": 0.08, "onset_of_direct_absorption_at_10_per_μm_eV": 1.51, "direct_absorption_at_589_nm_per_μm": 0, "efficiency_of_an_ideal_solar_cell_0.5_μm_thick_by_direct_absorption_percent": 5.5}, "structure": {"cell": {"a": 8.839, "b": 8.447, "c": 6.765, "beta": 127.17}, "sites": [["K", "2a", 0, 0, 0], ["K", "4b", -0.0012, 0.2694, 0.4351], ["Bi", "2a", 0.4517, 0, 0.8845], ["F", "2a", 0.1602, 0, 0.5069], ["F", "2a", 0.3145, 0, 0.0647], ["F", "2a", 0.6317, 0, 0.7677], ["F", "4b", 0.1459, 0.3389, 0.1862], ["F", "4b", 0.3844, 0.2419, 0.7283]], "relaxed_in": "r²SCAN", "starting_structure": "a calculated one from the Alexandria database"}, "ground_state": {"method": "r²SCAN", "program": "dft", "energy_above_hull_meV_per_atom": 45, "magnetic_order": "antiferromagnetic"}, "notes_on_the_results": {"notes": ["Every transition is moved up by 0.88 eV, which makes the least direct gap 1.51 eV, as in HSE06. The band gap in HSE06 is 1.43 eV, and without phonons nothing is absorbed between the two.", "The transition across r²SCAN's least direct gap is weak: its Kane energy 2|p|²/m is 0.07 eV, as a mean over polarisations. No transition at that point up to 3.0 eV higher has a mean Kane energy of 1 eV.", "Up to 9 eV, the mean ε₂, smoothed by 0.1 eV, has 6 peaks, of which the lowest in energy and the most prominent are 2.0 at 1.5 eV, 0.86 at 4.6 eV, 4.0 at 5.9 eV and 0.94 at 7.1 eV.", "The mean index rises by 0.1319 from 656 to 486 nm, for an Abbe number of 3.6, which doesn't count, since the crystal absorbs at or near those wavelengths.", "The mean indices, the absorption, its onsets and the efficiency are from n and k averaged over the three principal polarisations, whose permittivities are the eigenvalues of the complex tensor. The electronic permittivity is the mean of those eigenvalues in the static limit, and so needn't be the mean index squared.", "Sunlight (AM1.5G) offers 31.5 mA/cm² above the band gap of 1.43 eV, of which a film 500 nm thick on a mirror, with no reflection at its front, absorbs 5.5 by direct transitions. With only the radiative loss of a perfect absorber with that gap, a film's efficiency would be 5.5%. That is as uncertain as the absorption near the edge.", "At photon energies where a polarisation has a negative ε₁ and an ε₂ under 0.05, it reflects light and hardly absorbs it, so its k counts as zero in the absorption, the onsets and the efficiency.", "The shift exceeds the gap that it corrects, so the strength of the absorption near the edge is uncertain. Where that absorption is strong, the index is uncertain too, even at long wavelengths. In a magnet one shift for all transitions is crude, and those within an ion's own shell, which colour many such crystals, are missing. If p, d or f levels of Bi form a band edge, spin–orbit coupling mixes them, which can brighten a weak or forbidden transition, though not one that parity forbids.", "The remaining notes are on the crystal's structure and ground state.", "Each spin is spread over several atoms or lies between them. The spin density's absolute value adds up to 1.08 μB per formula unit, and the moments within atomic spheres, without their signs, to 0.86. The state that counts as parallel spins has a net moment of 1.00 μB per formula unit.", "Where a spin is spread over several atoms, as here, the gap in r²SCAN was typically about half of HSE06's in our tests.", "By the formula's charges, its Bi has a partly filled s shell, so in the real crystal those ions may split into two valences, and have no moments. In our tests the lowest forms of BaBiO₃, SrBiO₃ and BiO₂ had two Bi sites and no moments."]}, "run_times": {"this_property": ["HSE06 single point with band energies (22 atoms, 20 k-points, bands at 8 k-points, spin-polarised): 2.5 min on 16 vCPUs (Intel Xeon).", "r²SCAN single point with independent-particle optics, 2 runs (22 atoms, 108 k-points, spin-polarised): 3.6 min (1 k-point for the optics, 31 empty bands) and 84 min (80 empty bands, k·p interpolation between the k-points) on 4 vCPUs (Intel Xeon).", "Together these used 6.5 vCPU-hours."]}}